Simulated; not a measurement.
{"formula": "SrPd3S4", "space_group": "Pm-3n", "property": "band gap", "method": {"name": "HSE06, without phonons or spin–orbit coupling", "program": "dft", "known_error": "In our tests HSE06 closed several narrow gaps, of up to 0.3 eV, and an optical one of 0.75 eV. A zero can also be false where the real crystal has a lower symmetry."}, "notes": ["The calculation keeps the crystal's symmetry, so it could miss a gap that needs orbitals or charges to order, or atoms to pair."], "caution": "The crystal's structure or ground state is in some doubt; see the notes after the results.", "structure": {"cell": {"a": 6.744}, "sites": [["Sr", "2a", 0, 0, 0], ["Pd", "6c", 0.25, 0, 0.5], ["S", "8e", 0.25, 0.25, 0.25]], "relaxed_in": "r²SCAN", "starting_structure": "a calculated one from the Open Quantum Materials Database"}, "values": {"band_gap_eV": 0.0}, "ground_state": {"method": "r²SCAN", "program": "dft", "energy_above_hull_meV_per_atom": 44, "band_gap_eV": 0.0, "magnetic_order": "none"}, "notes_on_the_results": {"notes": ["The bands touch, cross or nearly do, so any gap is under 0.05 eV.", "The band edges aren't followed once the gap has closed, so how far the bands overlap or have crossed is unknown.", "The remaining notes are on the crystal's structure and ground state.", "The ground state's bands, in r²SCAN, touch or overlap only slightly, and that functional can close a real gap."]}, "run_times": {"this_property": ["HSE06 single point with band energies (16 atoms, 54 k-points, bands at 4 k-points): 34 s on 16 vCPUs (AMD EPYC).", "HSE06 single point (16 atoms, 54 k-points): 22 s on 16 vCPUs (AMD EPYC).", "Together these used 15 vCPU-minutes."]}}